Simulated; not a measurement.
{"formula": "Na2MgZn2Se4", "space_group": "C2/m", "property": "relaxed structure and formation energy", "method": {"name": "r²SCAN", "program": "dft", "known_error": "On compounds other than oxides and halides in our tests, it missed measured formation enthalpies by 0.06 eV per atom and volumes by 1.6% on average. Its competing phases and elements may have used any of our builds. Put on one zero, their energies agreed within 0.13 meV per atom in nine of ten, but about one magnetic run in fifty ended in another state."}, "notes": ["A learned potential took the relaxation's first steps, and DFT finished it. No distortion of lower symmetry was looked for, except any that an order of spins or orbitals brings, so the crystal may be unstable against one.", "The hull is built from a list of measured and predicted phases of these elements, in the same method. Most of those were relaxed by a learned potential and then loosely by DFT, which in a few left the potential's cell as it was.", "A label such as Se1 counts that element's sites, in the structure's order.", "The formation energy is relative to bcc Na, hcp Mg, hcp Zn and trigonal Se.", "Our list of phases has no other structure of this formula, so none was compared.", "The gap in r²SCAN is typically 20 to 30% too narrow, by our tests."], "values": {"formation_energy_eV_per_atom": -1.098, "energy_above_hull_meV_per_atom": 46, "cohesive_energy_eV_per_atom": 2.98, "band_gap_eV": 2.08, "gap_is_direct": false, "least_direct_gap_eV": 2.2, "density_g_per_cm3": 4.2, "volume_Å3_per_atom": 22.72, "magnetic_order": "none", "dimensions_of_bonding": 3, "is_polar": false, "nearest_neighbours_Å": {"Zn–Se": 2.38, "Mg–Se": 2.7, "Na–Se": 3.0}, "neighbours": {"Na": "7 Se at 3.00 to 3.47 Å and 1 Na at 3.43 Å", "Mg": "6 Se (4 at 2.70 and 2 at 3.03 Å) [MgSe₆ octahedron, uneven bonds]", "Zn": "4 Se (1 at 2.38, 2 at 2.49 and 1 at 2.57 Å) and 2 Zn at 2.99 Å [ZnSe₄ tetrahedron, angles 104 to 113°]", "Se1": "3 Zn (2 at 2.49 and 1 at 2.57 Å), 1 Mg at 3.03 Å and 3 Na (2 at 3.11 and 1 at 3.47 Å)", "Se2": "1 Zn at 2.38 Å, 2 Mg at 2.70 Å and 4 Na (2 at 3.00 and 2 at 3.44 Å)"}, "shortest_distances_of_other_pairs_Å": {"Mg–Zn": 3.33, "Na–Zn": 3.63, "Na–Mg": 3.72, "Mg–Mg": 3.9}, "lowest_mixture_of_other_formulas": [{"formula": "Na2Mg2Se3", "space_group": "C2/c", "share_of_atoms": 0.389, "formation_energy_eV_per_atom": -1.409, "structure_is_from": "Alexandria"}, {"formula": "Na4Zn3Se5", "space_group": "Pnma", "share_of_atoms": 0.333, "formation_energy_eV_per_atom": -1.078, "structure_is_from": "the Materials Project"}, {"formula": "ZnSe", "space_group": "F-43m", "share_of_atoms": 0.278, "formation_energy_eV_per_atom": -0.851, "structure_is_from": "the Materials Project"}], "energy_above_that_mixture_meV_per_atom": 46}, "structure": {"cell": {"a": 15.253, "b": 3.904, "c": 7.556, "beta": 114.66}, "sites": [["Na", "4i", 0.1193, 0, 0.5414], ["Mg", "2a", 0, 0, 0], ["Zn", "4i", 0.3277, 0, 0.0207], ["Se", "4i", 0.2187, 0, 0.2033], ["Se", "4i", 0.4937, 0, 0.2418]], "relaxed_in": "r²SCAN", "before_relaxation": {"source": "a calculated one from the Alexandria database", "space_group": "C2/m", "cell": {"a": 15.42, "b": 3.936, "c": 7.629, "beta": 114.71}, "sites": [["Na", "4i", 0.1191, 0, 0.5427], ["Mg", "2a", 0, 0, 0], ["Zn", "4i", 0.3277, 0, 0.0213], ["Se", "4i", 0.2187, 0, 0.2041], ["Se", "4i", 0.4944, 0, 0.2419]]}}, "notes_on_the_results": {"notes": ["Through its 7 Se, Na shares faces with 3 Na and 1 Mg, edges with 4 Na, 1 Mg and 3 Zn, and corners with 6 Mg and 7 Zn. Through its 6 Se, Mg shares faces with 2 Na, edges with 2 Na, 2 Mg and 4 Zn, and corners with 12 Na and 2 Zn. Through its 4 Se, Zn shares edges with 3 Na, 2 Mg and 2 Zn, and corners with 7 Na, 1 Mg and 2 Zn (Zn–Se–Zn 104°).", "No moments survive from a start with parallel spins.", "The band gap is indirect, from the zone-boundary point k = (0.5, 0.5, 0) to Γ. The least direct gap lies at Γ. Here k is in the reciprocal axes of the conventional cell."]}, "run_times": {"relaxation_and_ground_state": ["The learned potential PET-MAD, first guess at the structure, which DFT may not use (9 atoms): 12 s on 4 vCPUs (AMD EPYC).", "r²SCAN single point, 2 runs (9 atoms): 19 s (48 k-points, spin-polarised) and 19 s (200 k-points) on 4 vCPUs (Intel Xeon).", "r²SCAN relaxation (9 atoms, 48 k-points, 7 steps): 15 s on 4 vCPUs (AMD EPYC).", "r²SCAN single point with band energies, 2 runs (9 atoms, 48 k-points): 16 s (bands at 23 k-points) and 26 s (bands at 87 k-points) on 4 vCPUs (Intel Xeon).", "Together these used 7.1 vCPU-minutes."]}}